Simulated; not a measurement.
{"formula": "Sr3Al2N4", "space_group": "Pnna", "property": "lattice thermal conductivity", "of": {"temperature_K": 600}, "method": {"name": "the phonons' Boltzmann equation with three-phonon, four-phonon and isotope scattering, and wave-like tunnelling between branches, on forces from r²SCAN", "program": "The DFT code, phono3py 4.13 and FourPhonon 1.3, with our own scripts for the force constants", "known_error": "In our test of r²SCAN near 300 K on 44 crystals that are bonded in three dimensions, it lay typically 13% above single crystals' measured values and 50% above polycrystals', and one in ten was off by a factor of 2."}, "notes": ["The crystal is taken as perfectly ordered, and any mixing of its elements on one kind of site, as in a solid solution, would usually lower the conductivity, and greatly if their masses differ widely.", "The conductivity is a mean over directions, for the perfect lattice as it is at 0 K, whether or not that survives to this temperature.", "The force constants were fitted to the forces in 40 randomly displaced supercells, with Born charges found by perturbation theory with r²SCAN.", "The strongest bonds set the cubic forces' share, which says little of a loosely held atom.", "The carriers' medians are weighted by the heat that each mode carries, and that of the free path needn't be the product of the other two. These medians follow whichever modes still carry the heat, so more scattering can raise them.", "The carriers' speed along a direction is only its part that way, and the figures that name no direction are of the mean.", "Branches are counted from the lowest at each wavevector.", "The phonons' mesh has 175 wavevectors, and a listed mode's share of the heat is that of all its equivalent wavevectors together. The modes nearest Γ also stand for the longer waves that the mesh misses, so their shares, and those of the lowest frequencies, depend on the mesh.", "Tunnelling between branches is in the conductivity, and is left out of the shares of the heat and of the medians.", "The grains' walls are taken to scatter every phonon. The values by axis within one grain have the bulk crystal's tunnelling.", "An element's sites are numbered in the order in which the structure lists them.", "Wavevectors q are in the reciprocal axes of the conventional cell.", "The remaining notes are on the crystal's structure and ground state.", "The gap in r²SCAN is typically 20 to 30% too narrow, by our tests."], "caution": "The crystal's structure or ground state is in some doubt; see the notes after the results.", "structure": {"cell": {"a": 5.908, "b": 9.981, "c": 9.565}, "sites": [["Sr", "4c", 0.25, 0, 0.0949], ["Sr", "8e", 0.1167, 0.1551, 0.4151], ["Al", "4c", 0.25, 0, 0.77], ["Al", "4d", 0.6697, 0.25, 0.25], ["N", "8e", 0.0205, 0.0973, 0.6703], ["N", "8e", 0.132, 0.646, 0.6283]], "relaxed_in": "r²SCAN", "starting_structure": "a calculated one from the Materials Project"}, "values": {"conductivity_W_per_m_K": 2.3, "conductivity_by_axis_W_per_m_K": {"a": 1.6, "b": 3.7, "c": 1.5}, "isotopically_pure_conductivity_W_per_m_K": 2.3, "conductivity_in_100_nm_grains_W_per_m_K": 2.1, "conductivity_by_axis_within_one_100_nm_grain_W_per_m_K": {"a": 1.4, "b": 3.5, "c": 1.3}, "frequency_below_which_heat_is_carried_in_100_nm_grains_cm-1": {"50%": 110, "90%": 463}, "percent_of_heat_by_the_lowest_three_branches_in_100_nm_grains": 31, "lattice_thermal_diffusivity_mm2_per_s": 0.92, "isochoric_heat_capacity_MJ_per_m3_K": 2.46, "heat_carriers": {"median_free_path_nm": 3.3, "median_speed_km_per_s": 3.0, "median_lifetime_ps": 1.8, "percent_of_heat_capacity_that_carries_half_the_heat": 2.1}, "heat_carriers_along_the_best_direction": {"median_speed_km_per_s": 2.9, "median_lifetime_ps": 0.56, "percent_of_heat_capacity_that_carries_half_the_heat": 2.5}, "heat_carriers_along_the_worst_direction": {"median_speed_km_per_s": 2.3, "median_lifetime_ps": 4.4, "percent_of_heat_capacity_that_carries_half_the_heat": 0.2}, "frequency_below_which_heat_is_carried_cm-1": {"50%": 82, "90%": 462}, "percent_of_heat_by_frequency_cm-1": {"0 to 50": 30, "50 to 100": 24, "100 to 150": 6, "150 to 200": 4, "200 to 250": 4, "250 to 300": 8, "300 to 350": 8, "350 to 400": 1, "400 to 450": 3, "450 to 500": 7, "over 500": 4}, "percent_of_heat_by_branch": {"1": 14, "2": 14, "3": 9, "4": 8, "5": 3, "6": 1, "7 to 108": 51}, "modes_that_carry_the_most_heat": [{"branch": 4, "at": "q = (1/7, 0, 0)", "equivalent_wavevectors": 2, "frequency_cm-1": 52, "speed_km_per_s": 6.2, "lifetime_ps": 9.2, "percent_of_heat": 4.1}, {"branch": 3, "at": "q = (0, 0, 1/5)", "equivalent_wavevectors": 2, "frequency_cm-1": 41, "speed_km_per_s": 5.8, "lifetime_ps": 10, "percent_of_heat": 3.3}, {"branch": 3, "at": "q = (0, 1/5, 0)", "equivalent_wavevectors": 2, "frequency_cm-1": 45, "speed_km_per_s": 6.2, "lifetime_ps": 6.2, "percent_of_heat": 2.1}, {"branch": 2, "at": "q = (0, 0, 1/5)", "equivalent_wavevectors": 2, "frequency_cm-1": 23, "speed_km_per_s": 3.2, "lifetime_ps": 22, "percent_of_heat": 2.1}, {"branch": 1, "at": "q = (1/7, 1/5, 1/5)", "equivalent_wavevectors": 8, "frequency_cm-1": 40, "speed_km_per_s": 3.0, "lifetime_ps": 7.1, "percent_of_heat": 2.0}, {"branch": 2, "at": "q = (1/7, 0, 1/5)", "equivalent_wavevectors": 4, "frequency_cm-1": 36, "speed_km_per_s": 3.3, "lifetime_ps": 9.2, "percent_of_heat": 1.8}, {"branch": 2, "at": "q = (0, 1/5, 1/5)", "equivalent_wavevectors": 4, "frequency_cm-1": 38, "speed_km_per_s": 3.6, "lifetime_ps": 8.4, "percent_of_heat": 1.8}, {"branch": 2, "at": "q = (1/7, 0, 0)", "equivalent_wavevectors": 2, "frequency_cm-1": 27, "speed_km_per_s": 3.2, "lifetime_ps": 14, "percent_of_heat": 1.7}], "heat_capacity_weighted_anharmonic_linewidth_percent_of_frequency": 3.9, "cubic_forces_at_classical_thermal_displacements_percent_of_harmonic": 20, "four_phonon_percent_of_heat_carrying_phonons_scattering": 11, "tunnelling_percent_of_conductivity": 31}, "ground_state": {"method": "r²SCAN", "program": "dft", "energy_above_hull_meV_per_atom": 0, "magnetic_order": "none"}, "notes_on_the_results": {"notes": ["The conductivity would be 9% higher without four-phonon scattering, and unchanged in the relaxation-time approximation.", "Our own correction for the longest sound waves, which phono3py's mesh samples poorly, gives 9% of the conductivity.", "Tunnelling isn't calculated again for the mean values without four-phonon scattering, with one isotope of each element and in grains, but is held at 0.71 W/(m K).", "By the fitted force constants, the lowest optical mode at Γ is 40 cm⁻¹, with 88% of its kinetic energy on Sr (67% on Sr2 and 21% on Sr1); and the lowest mode of the waves that double the cell, at q = (0, 0, 1/2), is 38 cm⁻¹, moving the atoms mostly along b, with 83% of its kinetic energy on Sr (51% on Sr2 and 32% on Sr1). Under 40 cm⁻¹ the fit can be off by tens of cm⁻¹, and can hide a weak instability.", "A separate calculation of its harmonic spectrum, by frozen waves, found no imaginary mode at its own wavevectors.", "The remaining notes are on the crystal's structure and ground state.", "Learned potentials relaxed some other structures of this formula and put them higher, and DFT didn't calculate them, so one may still be lower."]}, "run_times": {"this_property": ["Drawing of randomly displaced supercells: 2 s on 4 vCPUs (AMD EPYC).", "r²SCAN single point, 44 runs: from 15 s (108 atoms, 3 k-points) to 57 s (180 atoms, 4 k-points) on 16 vCPUs, summing to 21 min.", "r²SCAN DFPT permittivity and Born charges with their ground state (36 atoms, 24 k-points, further k-points of its own for the field's response): 50 s on 16 vCPUs (AMD EPYC).", "phono3py and FourPhonon, phonon Boltzmann transport with three-phonon scattering and randomly sampled four-phonon processes, after a fit of force constants to given forces (36 atoms, 175 three-phonon q-points): 9.0 min on 16 vCPUs (AMD EPYC).", "Together these used 8.2 vCPU-hours."]}}